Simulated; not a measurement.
{"formula": "Pd5Au2Zn", "space_group": "I4/mmm", "property": "optical response and colour of a metal", "method": {"name": "r²SCAN", "program": "dft", "known_error": "In our tests on 21 metals, its reflectance near 633 nm missed the measured one by 4 percentage points in the median, but by 19 to 28 in copper, TiN and AuAl₂, and in an earlier test by 38 in VN."}, "notes": ["The spectrum is that of independent particles, without local fields or spin–orbit coupling. The free electrons' damping isn't calculated, but taken as 0.1 eV. The transitions between bands are smeared by 0.1 eV, and their lifetimes, which would smooth peaks and dips, are left out.", "A reflectance is a flat surface's at normal incidence, and the colour is that of its mirror reflection in daylight. They and ε are means over polarisations. The film is free-standing and has that mean ε, and the sunlight is AM1.5G. The sphere is far smaller than the wavelength, and a value for a range is a mean over photon energy.", "r²SCAN puts the filled d bands of Au too high, so any transitions from them begin too low, in a true metal by some tenths of an eV.", "The lowest plasmon is taken as the first energy at which ε₁ rises through zero with an ε₂ under 2, or under 5 if that zero is sharp."], "caution": "The crystal's structure or ground state is in some doubt; see the notes after the results.", "values": {"unscreened_plasma_energy_of_free_electrons_eV": 5.45, "least_unscreened_plasma_energy_over_polarisations_eV": 4.97, "polarisation_of_plasmon_and_onset": "across c", "lowest_plasmon_eV": null, "interband_onset_eV": null, "reflectance_percent": {"450 nm": 52, "550 nm": 59, "633 nm": 65, "650 nm": 66}, "permittivity_at_633_nm": {"ε1": -10, "ε2": 15}, "interband_ε2": {"0.5 eV": 75, "0.75 eV": 48, "1 eV": 35, "1.25 eV": 32, "1.5 eV": 22, "2 eV": 14, "3 eV": 11, "5 eV": 5.2}, "plasmonic_quality_−ε1/ε2_at_633_nm": 0.67, "colour_CIELAB": {"L*": 82, "a*": 2, "b*": 7, "C*": 7}, "sunlight_absorbed_by_an_opaque_piece_percent": 32, "daylight_through_a_10_nm_film_percent": 30, "width_of_hyperbolic_range_eV": 0.0, "absorption_of_a_small_sphere_in_water_um2_per_um3": {"400 to 700 nm": 21, "700 to 1350 nm": 4.0}, "mean_interband_ε2_from_800_to_2500_nm": 40}, "structure": {"cell": {"a": 5.579, "c": 7.886}, "sites": [["Pd", "2a", 0, 0, 0], ["Pd", "8f", 0.25, 0.25, 0.25], ["Au", "4c", 0, 0.5, 0], ["Zn", "2b", 0, 0, 0.5]], "relaxed_in": "r²SCAN", "starting_structure": "a calculated one from the Alexandria database"}, "ground_state": {"method": "r²SCAN", "program": "dft", "energy_above_hull_meV_per_atom": 26, "magnetic_order": "none"}, "notes_on_the_results": {"notes": ["The free electrons' plasma energy is 5.45 eV (5.7 across c and 5.0 along c). The plasmon is given for light polarised across c, where the crystal conducts best. That polarisation's ε₁ first rises through zero at 7.13 eV, but with an ε₂ of 3.3 that is too damped to count as a plasmon. With such a loss a zero counts only if its width is under a fifth of its energy, and this one's width is more than that energy. That polarisation has no plasmon up to 24 eV.", "For light polarised across c, the ε₂ of the transitions between bands is already over 1 at 0.3 eV, the lowest energy that is looked at, so no onset is given.", "At 633 nm, depending on the polarisation, it reflects 64% across c and 67% along c, a contrast of 2 points by the unrounded values.", "The absorption of a small sphere of it in water has no strong, clear peak between 0.5 and 5 eV, but rises to 88 μm² per μm³ by 5 eV. The sphere's plasmon needs ε₁ near −3.5 and a small ε₂.", "From 7.14 eV to 7.33 eV, ε₁ is negative for one polarisation and positive for another. But to count as hyperbolic it has to be larger in size than ε₂ in both, and no such range is 0.05 eV wide. Within that stretch it comes nearest at 7.25 eV, where ε is 0.06 + 3.3i across c and −0.06 + 3.1i along c.", "The remaining notes are on the crystal's structure and ground state.", "Another structure of this formula, one from Alexandria in space group Pbam, lies 11 meV per atom below the crystal."]}, "run_times": {"this_property": ["r²SCAN single point with independent-particle optics (8 atoms, 8×8×8 k-mesh, 135 bands, k·p interpolation between the k-points): 3.0 min on 4 vCPUs (Intel Xeon)."]}}